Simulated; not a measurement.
{"formula": "SiB6", "space_group": "R-3m", "property": "a calculation that gave no result", "of": {"calculation": "magnetocrystalline anisotropy", "settings": {"functional": "r2SCAN", "self-consistent": false}}, "method": {"name": "magnetocrystalline anisotropy, for the crystal as relaxed in r²SCAN", "program": "dft"}, "notes": ["The remaining notes are on the crystal's structure and ground state.", "r²SCAN can give a metal moments that are too large, or that the real one lacks, and can choose the wrong order."], "caution": "The crystal's structure or ground state is in some doubt; see the notes after the results.", "structure": {"cell": {"a": 6.123, "c": 11.973}, "sites": [["Si", "6c", 0, 0, 0.1048], ["B", "18h", 0.1048, 0.8952, 0.3818], ["B", "18h", 0.1506, 0.8494, 0.5279]], "relaxed_in": "r²SCAN", "starting_structure": "a calculated one from the Open Quantum Materials Database"}, "ground_state": {"method": "r²SCAN", "program": "dft", "energy_above_hull_meV_per_atom": 72, "magnetic_order": "ferromagnetic", "kind_of_order_is_decided_in_this_method": false}, "notes_on_the_results": {"notes": ["The anisotropy is not settled, since the spins' response to spin–orbit coupling could not be solved.", "The remaining notes are on the crystal's structure and ground state.", "The magnetic order is undecided, since no order with opposed spins was tried."]}, "run_times": {"this_calculation": ["r²SCAN single point with force-theorem magnetic anisotropy, stopped by an error (14 atoms, 7×7×7 k-mesh, spin-polarised): 19 s on 16 vCPUs (AMD EPYC)."]}}